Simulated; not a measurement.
{"formula": "ZnGa3Al", "space_group": "P-1", "property": "Bader charges", "method": {"name": "r²SCAN, with Bader's analysis of the density", "program": "our DFT code", "known_error": "In our tests on over 100 crystals, our DFT code's and VASP's mean charges of an element differed by 0.01 e in the median, and by about 0.3 e at most, in perchlorates, where our DFT code's match a calculation with all the electrons."}, "notes": ["Sites are numbered by element in the order of the structure's list, and are given only where an element's atoms differ by 0.05 e or more.", "A Bader charge is not an oxidation state: in a salt it's usually smaller, and in an alloy it also counts how the atoms share the space.", "Our own script averages the atoms' charges, and gives any maximum of the density on a bond between two like atoms of a non-metal or metalloid to those atoms.", "Electrons between the atoms, as in an electride, count as an atom's unless the density has a maximum there."], "values": {"mean_charges_e": {"Zn": -0.07, "Ga": -0.27, "Al": 0.88}, "charges_of_unlike_sites_e": {"Ga1": -0.21, "Ga2": -0.47, "Ga3": -0.13}, "mean_basin_volumes_Å3": {"Zn": 16.1, "Ga": 19.0, "Al": 12.9}}, "structure": {"cell": {"a": 5.158, "b": 5.429, "c": 6.967, "alpha": 115.91, "beta": 94.63, "gamma": 97.84}, "sites": [["Zn", "2i", 0.0869, 0.3976, 0.217], ["Ga", "2i", 0.0891, 0.8893, 0.1994], ["Ga", "2i", 0.2977, 0.3662, 0.5905], ["Ga", "2i", 0.4851, 0.2481, -0.0001], ["Al", "2i", 0.2942, 0.8638, 0.5845]], "relaxed_in": "r²SCAN", "starting_structure": "a calculated one from the Alexandria database"}, "ground_state": {"method": "r²SCAN", "program": "our DFT code", "energy_above_hull_meV_per_atom": 102, "magnetic_order": "none"}, "run_times": {"this_property": ["Our DFT code, r²SCAN single point with Bader charges (10 atoms, 560 k-points): 22 s on 16 vCPUs (AMD EPYC)."]}}